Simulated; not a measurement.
{"formula": "Ba2ScP2", "space_group": "Ibam", "property": "orbital make-up of the electronic states", "method": {"name": "r²SCAN+rVV10, with Löwdin's projections of the states", "program": "our DFT code", "known_error": "In our tests on 61 crystals, our DFT code and VASP agreed within 0.05 eV on a centre and 1 point on a share nine times in ten, but another choice of orbitals often changes a share by 10 to 60% of itself, and typically moves a centre by 0.1 eV, or by 0.3 for an early metal's d and 0.7 for a metal's p."}, "notes": ["Our DFT code projects the states on free atoms' orbitals, made orthogonal by Löwdin's method, and our own script averages over energy, so counts and shares are approximate.", "A shell's centre is the mean energy of the middle 80% of its filled states, over all its element's atoms, and its marks are the means around their 10% and 90% points. Its count includes its share of the bonds, so a formally empty shell has one too.", "Energies are from the Fermi level, and states are counted down to −17 eV. A shell may have gaps between its marks, so its centre is a mean and needn't be a level. Weight in a distant band can pull a mark far out, and the centre too.", "Densities of states are of both spins, and are converged to about 5%, except beside narrow peaks and in dips. Those at the Fermi level are averaged over about 0.1 eV, so beside a steep edge they take in its tail.", "The rest of the states lies in shells that aren't named, such as most elements' outer s, or in no orbital, as between the atoms. Most metals' empty p shells aren't projected on, so their neighbours' counts and shares take in part of that weight.", "The empty d shell of Ba is projected on for the shares, and not for the counts.", "The d shells of Ba and Sc are wide enough to take in part of the neighbours' states, so their weight in the filled states and at the Fermi level can be too high.", "These states are calculated without spin–orbit coupling, which would split Ba 5p."], "values": {"filled_shells": {"Ba 5p": {"electrons_per_atom": 6.0, "centre_eV": -14.52, "lower_mark_eV": -14.8, "upper_mark_eV": -14.1}, "Sc 3d": {"electrons_per_atom": 2.0, "centre_eV": null, "lower_mark_eV": null, "upper_mark_eV": -0.1}, "P 3p": {"electrons_per_atom": 4.6, "centre_eV": -2.92, "lower_mark_eV": -3.9, "upper_mark_eV": -2.3}}, "states_at_the_fermi_level_per_eV_per_atom": 0.69, "mean_states_per_eV_per_atom_in_ranges_from_the_fermi_level": {"−1.5 to 0 eV": 0.13, "−0.3 to 0 eV": 0.54, "0 to 0.3 eV": 0.73, "0 to 1.5 eV": 0.96}, "shares_at_the_fermi_level_percent": {"Ba 5d": 48, "Sc 3d": 41, "P 3p": 4, "the rest": 7}, "states_at_the_fermi_level_per_eV_per_atom_of_its_element": {"Ba 5d": 0.83, "Sc 3d": 1.42, "P 3p": 0.078}}, "structure": {"cell": {"a": 7.065, "b": 13, "c": 6.546}, "sites": [["Ba", "8j", 0.1632, 0.3524, 0], ["Sc", "4a", 0, 0, 0.25], ["P", "8j", 0.2073, 0.1059, 0]], "relaxed_in": "r²SCAN+rVV10", "starting_structure": "a calculated one from the Alexandria database"}, "ground_state": {"method": "r²SCAN+rVV10", "program": "our DFT code", "energy_above_hull_meV_per_atom": 33, "magnetic_order": "none"}, "notes_on_the_results": {"notes": ["Part of Sc 3d lies far down, among the s bands, which pull its lower mark down to −7.5 eV, and can pull its centre too, which comes out at −2.66 eV, so neither is given as a value.", "Within 1.5 eV of the Fermi level the density of states, per eV and atom and averaged over about 0.1 eV, is highest (1.34) at +1.35 eV. Unaveraged, it is under 0.002, as in a gap or a very light band, from about −1.43 to −0.78 eV."]}, "run_times": {"this_property": ["Our DFT code, r²SCAN+rVV10 single point with density of states, 2 runs (10 atoms, 6×6×6 k-mesh, 11×11×11 k-mesh for the density of states): 36 to 37 s each on 16 vCPUs (AMD EPYC).", "Of these, the runs added for the analysis of the shells (methods run: r²SCAN+rVV10) used 9.9 vCPU-minutes.", "Of these, the runs added for the analysis of the Fermi level (methods run: r²SCAN+rVV10) used 9.6 vCPU-minutes.", "A calculation may also rest on runs that weren't added for it."]}}